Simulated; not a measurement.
{"formula": "LaPd4Sb2", "space_group": "P4_2/mnm", "property": "optical response and colour of a metal", "method": {"name": "r²SCAN", "program": "dft", "known_error": "In our tests on 21 metals, its reflectance near 633 nm missed the measured one by 4 percentage points in the median, but by 19 to 28 in copper, TiN and AuAl₂, and in an earlier test by 38 in VN."}, "notes": ["The spectrum is that of independent particles, without local fields or spin–orbit coupling. The free electrons' damping isn't calculated, but taken as 0.1 eV. The transitions between bands are smeared by 0.1 eV, and their lifetimes, which would smooth peaks and dips, are left out.", "A reflectance is a flat surface's at normal incidence, and the colour is that of its mirror reflection in daylight. They and ε are means over polarisations. The film is free-standing and has that mean ε, and the sunlight is AM1.5G. The sphere is far smaller than the wavelength, and a value for a range is a mean over photon energy.", "r²SCAN misplaces the f levels of La, so the transitions from or to them are unreliable.", "The lowest plasmon is taken as the first energy at which ε₁ rises through zero with an ε₂ under 2, or under 5 if that zero is sharp. The strongest peak of energy loss can lie far higher. Over 8 eV ε₁ often grazes zero, so the plasmon can be many eV wide, and another zero could have counted. Its energy hasn't been tested against measurement."], "values": {"unscreened_plasma_energy_of_free_electrons_eV": 3.52, "least_unscreened_plasma_energy_over_polarisations_eV": 2.84, "polarisation_of_plasmon_and_onset": "along c", "lowest_plasmon_eV": 12.83, "interband_onset_eV": null, "reflectance_percent": {"450 nm": 47, "550 nm": 50, "633 nm": 53, "650 nm": 54}, "permittivity_at_633_nm": {"ε1": -2.3, "ε2": 15}, "interband_ε2": {"0.5 eV": 58, "0.75 eV": 37, "1 eV": 31, "1.25 eV": 24, "1.5 eV": 21, "2 eV": 15, "3 eV": 9.6, "5 eV": 6.7}, "plasmonic_quality_−ε1/ε2_at_633_nm": 0.16, "colour_CIELAB": {"L*": 76, "a*": 0, "b*": 4, "C*": 4}, "sunlight_absorbed_by_an_opaque_piece_percent": 44, "daylight_through_a_10_nm_film_percent": 30, "width_of_hyperbolic_range_eV": 0.0, "absorption_of_a_small_sphere_in_water_um2_per_um3": {"400 to 700 nm": 20, "700 to 1350 nm": 5.8}, "mean_interband_ε2_from_800_to_2500_nm": 32}, "structure": {"cell": {"a": 8.042, "c": 4.325}, "sites": [["La", "2a", 0, 0, 0], ["Pd", "8i", 0.1476, 0.5948, 0], ["Sb", "4f", 0.2817, 0.2817, 0]], "relaxed_in": "r²SCAN", "starting_structure": "a calculated one from the Alexandria database"}, "ground_state": {"method": "r²SCAN", "program": "dft", "energy_above_hull_meV_per_atom": 24, "magnetic_order": "none"}, "notes_on_the_results": {"notes": ["The free electrons' plasma energy is 3.52 eV (2.8 across c and 4.6 along c). The plasmon is given for light polarised along c, where the crystal conducts best. That polarisation's ε₁ first rises through zero at 2.95 eV, but with an ε₂ of 7.4 that is too damped to count as a plasmon. The lowest zero that is sharp, or has little loss, is the plasmon at 12.83 eV.", "For light polarised along c, the ε₂ of the transitions between bands is already over 1 at 0.3 eV, the lowest energy that is looked at, so no onset is given. A clear window, in which it stays under 1 just above the plasmon, is looked for only where the plasmon lies under 5 eV.", "At 633 nm, depending on the polarisation, it reflects 50% across c and 58% along c, a contrast of 8 points.", "The absorption of a small sphere of it in water has no strong, clear peak between 0.5 and 5 eV, but rises to 59 μm² per μm³ by 5 eV. The sphere's plasmon needs ε₁ near −3.5 and a small ε₂.", "From 6.49 eV to 7.08 eV, ε₁ is negative for one polarisation and positive for another, and that is the widest of several such stretches. But to count as hyperbolic it has to be larger in size than ε₂ in both, and no such range is 0.05 eV wide. Within that stretch it comes nearest at 6.60 eV, where ε is 0.40 + 6.0i across c and −0.47 + 6.5i along c."]}, "run_times": {"this_property": ["r²SCAN single point with independent-particle optics (14 atoms, 216 k-points, 261 bands, k·p interpolation between the k-points): 3.4 min on 4 vCPUs (Intel Xeon 6975P-C)."]}}